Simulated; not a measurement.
{"series": "Ions by the loss of OH from Co(OH)X, in the gas", "what_changes": "the ligand X", "about": "These values are gathered from the members' own records, and the series may have further members that aren't given here. A pair of members is compared in the methods that have both. The methods disagree on it if two put it in opposite orders, each by more than any stated margin, and it's otherwise too close to tell if one is within that margin. Signs are counted likewise. A percentage is null where the mean size is within the margin. Agreement between methods doesn't show that they're right.", "quantities": [{"quantity": "the threshold at 0 K of dissociative attachment, with the electron on what is lost, in eV", "methods_and_checks": ["A threshold is the least energy that an electron has to bring for the parts at rest, with no barrier or resonance calculated, and a negative one means that the step gives out energy. Single points in PySCF, in a triple-zeta basis with diffuse functions (quadruple zeta for CCSD(T)), on ωB97X-D3(BJ) structures, with a shared spin–orbit shift and, unless the value is vertical, zero-point energy. A member may never have been made. Each ion has the lowest form that any start reached. Other isomers weren't searched for, and may lie lower. Thresholds of attachment aren't checked against measurements."], "members": [{"member": "e⁻ + Co(EtCp)(OH) → Co(EtCp) + OH⁻ (X = EtCp, ethylcyclopentadienyl)", "ωB97M-V": 2.53, "PBE0-D3(BJ)": 2.63, "r²SCAN-D4": 2.67, "B2GP-PLYP-D3(BJ)": 2.2}, {"member": "e⁻ + CoF(OH) → CoF + OH⁻ (X = F)", "note": "The methods disagree on the spin of CoF: the quintet is lower in B2GP-PLYP-D3(BJ), by up to 0.10 eV. The relaxed CoF is taken as the triplet in every method. In B2GP-PLYP-D3(BJ), CoF(OH) slid away from the electronic state that it started in. Its own record has more doubts.", "ωB97M-V": 2.51, "PBE0-D3(BJ)": 2.62, "r²SCAN-D4": 2.7, "B2GP-PLYP-D3(BJ)": 2.67, "CCSD(T)": 2.66}, {"member": "e⁻ + CoCl(OH) → CoCl + OH⁻ (X = Cl)", "note": "In the reference determinant of CCSD(T), CoCl is a mixture of spins (⟨S²⟩ is 2.62, against 2.00 for a pure triplet), which makes CCSD(T) and B2GP-PLYP-D3(BJ) less sure. In B2GP-PLYP-D3(BJ), CoCl slid away from the electronic state that it started in.", "ωB97M-V": 2.34, "PBE0-D3(BJ)": 2.48, "r²SCAN-D4": 2.56, "B2GP-PLYP-D3(BJ)": 2.79, "CCSD(T)": 2.63}, {"member": "e⁻ + Co(OH)2 → Co(OH) + OH⁻ (X = OH, hydroxo)", "note": "In ωB97M-V, Co(OH) is a mixture of spins (⟨S²⟩ is 2.29, against 2.00 for a pure triplet), and no energy is corrected for that.", "ωB97M-V": 2.55, "PBE0-D3(BJ)": 2.65, "r²SCAN-D4": 2.69, "B2GP-PLYP-D3(BJ)": 2.77, "CCSD(T)": 2.73}], "agreement": {"margin": 0.05, "all methods": {"on_each_member's_sign": {"agree": 4, "disagree": 0}, "on_each_pair's_order": {"agree": 0, "disagree": 2, "too_close_to_tell": 4}}, "PBE0-D3(BJ) against ωB97M-V": {"on_each_member's_sign": {"agree": 4, "disagree": 0}, "on_each_pair's_order": {"agree": 3, "disagree": 0, "too_close_to_tell": 3}, "mean_difference": 0.113, "mean_absolute_difference_as_percent_of_the_mean_size": 4.5, "mean_absolute_difference_in_changes_between_members_as_percent_of_their_mean_size": 20.0}, "r²SCAN-D4 against ωB97M-V": {"on_each_member's_sign": {"agree": 4, "disagree": 0}, "on_each_pair's_order": {"agree": 3, "disagree": 0, "too_close_to_tell": 3}, "mean_difference": 0.173, "mean_absolute_difference_as_percent_of_the_mean_size": 6.9, "mean_absolute_difference_in_changes_between_members_as_percent_of_their_mean_size": 44.6}, "B2GP-PLYP-D3(BJ) against ωB97M-V": {"on_each_member's_sign": {"agree": 4, "disagree": 0}, "on_each_pair's_order": {"agree": 0, "disagree": 2, "too_close_to_tell": 4}, "mean_difference": 0.125, "mean_absolute_difference_as_percent_of_the_mean_size": 11.7, "mean_absolute_difference_in_changes_between_members_as_percent_of_their_mean_size": 369.2}, "CCSD(T) against ωB97M-V": {"on_each_member's_sign": {"agree": 3, "disagree": 0}, "on_each_pair's_order": {"agree": 1, "disagree": 0, "too_close_to_tell": 2}, "mean_difference": 0.207, "mean_absolute_difference_as_percent_of_the_mean_size": 8.4, "mean_absolute_difference_in_changes_between_members_as_percent_of_their_mean_size": 66.7}}}, {"quantity": "the threshold at 0 K of dissociative ionisation, in eV", "methods_and_checks": ["A threshold is the least energy that an electron has to bring for the parts at rest, with no barrier or resonance calculated, and a negative one means that the step gives out energy. Single points in PySCF, in a triple-zeta basis with diffuse functions (quadruple zeta for CCSD(T)), on ωB97X-D3(BJ) structures, with a shared spin–orbit shift and, unless the value is vertical, zero-point energy. A member may never have been made. Each ion has the lowest form that any start reached. Other isomers weren't searched for, and may lie lower. The check that follows covers only the members that are marked as within it. On 16 measured thresholds of dissociative ionisation (of halomethanes, three hydrides and three carbonyls), ωB97M-V is off by a mean of 0.25 eV (2.1%), which passes the limit of 3% that was set beforehand, as do its trends."], "members": [{"member": "e⁻ + Co(EtCp)(OH) → Co(EtCp)⁺ + OH + 2 e⁻ (X = EtCp, ethylcyclopentadienyl)", "ωB97M-V": 10.74, "PBE0-D3(BJ)": 10.6, "r²SCAN-D4": 10.72, "B2GP-PLYP-D3(BJ)": 10.79}, {"member": "e⁻ + CoF(OH) → CoF⁺ + OH + 2 e⁻ (X = F)", "note": "In B2GP-PLYP-D3(BJ), CoF(OH) slid away from the electronic state that it started in.", "ωB97M-V": 12.92, "PBE0-D3(BJ)": 12.82, "r²SCAN-D4": 13.1, "B2GP-PLYP-D3(BJ)": 12.88, "CCSD(T)": 13.0}, {"member": "e⁻ + CoCl(OH) → CoCl⁺ + OH + 2 e⁻ (X = Cl)", "ωB97M-V": 12.79, "PBE0-D3(BJ)": 12.65, "r²SCAN-D4": 12.87, "B2GP-PLYP-D3(BJ)": 12.79, "CCSD(T)": 12.95}, {"member": "e⁻ + Co(OH)2 → Co(OH)⁺ + OH + 2 e⁻ (X = OH, hydroxo)", "ωB97M-V": 12.29, "PBE0-D3(BJ)": 12.17, "r²SCAN-D4": 12.36, "B2GP-PLYP-D3(BJ)": 12.32, "CCSD(T)": 12.45}], "agreement": {"margin": 0.05, "all methods": {"on_each_member's_sign": {"agree": 4, "disagree": 0}, "on_each_pair's_order": {"agree": 5, "disagree": 0, "too_close_to_tell": 1}}, "PBE0-D3(BJ) against ωB97M-V": {"on_each_member's_sign": {"agree": 4, "disagree": 0}, "on_each_pair's_order": {"agree": 6, "disagree": 0}, "mean_difference": -0.125, "mean_absolute_difference_as_percent_of_the_mean_size": 1.0, "mean_absolute_difference_in_changes_between_members_as_percent_of_their_mean_size": 2.0}, "r²SCAN-D4 against ωB97M-V": {"on_each_member's_sign": {"agree": 4, "disagree": 0}, "on_each_pair's_order": {"agree": 6, "disagree": 0}, "mean_difference": 0.0775, "mean_absolute_difference_as_percent_of_the_mean_size": 0.7, "mean_absolute_difference_in_changes_between_members_as_percent_of_their_mean_size": 8.7}, "B2GP-PLYP-D3(BJ) against ωB97M-V": {"on_each_member's_sign": {"agree": 4, "disagree": 0}, "on_each_pair's_order": {"agree": 6, "disagree": 0}, "mean_difference": 0.01, "mean_absolute_difference_as_percent_of_the_mean_size": 0.2, "mean_absolute_difference_in_changes_between_members_as_percent_of_their_mean_size": 4.3}, "CCSD(T) against ωB97M-V": {"on_each_member's_sign": {"agree": 3, "disagree": 0}, "on_each_pair's_order": {"agree": 2, "disagree": 0, "too_close_to_tell": 1}, "mean_difference": 0.133, "mean_absolute_difference_as_percent_of_the_mean_size": 1.1, "mean_absolute_difference_in_changes_between_members_as_percent_of_their_mean_size": 12.7}}}, {"quantity": "the threshold at 0 K of dissociative attachment, with the electron on what remains, in eV", "methods_and_checks": ["A threshold is the least energy that an electron has to bring for the parts at rest, with no barrier or resonance calculated, and a negative one means that the step gives out energy. Single points in PySCF, in a triple-zeta basis with diffuse functions (quadruple zeta for CCSD(T)), on ωB97X-D3(BJ) structures, with a shared spin–orbit shift and, unless the value is vertical, zero-point energy. A member may never have been made. Each ion has the lowest form that any start reached. Other isomers weren't searched for, and may lie lower. Thresholds of attachment aren't checked against measurements."], "members": [{"member": "e⁻ + Co(EtCp)(OH) → Co(EtCp)⁻ + OH (X = EtCp, ethylcyclopentadienyl)", "ωB97M-V": 3.58, "PBE0-D3(BJ)": 3.4, "r²SCAN-D4": 3.29, "B2GP-PLYP-D3(BJ)": 3.16}, {"member": "e⁻ + CoF(OH) → CoF⁻ + OH (X = F)", "note": "In B2GP-PLYP-D3(BJ), CoF(OH) slid away from the electronic state that it started in.", "ωB97M-V": 2.8, "PBE0-D3(BJ)": 2.71, "r²SCAN-D4": 2.78, "B2GP-PLYP-D3(BJ)": 2.83, "CCSD(T)": 2.84}, {"member": "e⁻ + CoCl(OH) → CoCl⁻ + OH (X = Cl)", "ωB97M-V": 2.68, "PBE0-D3(BJ)": 2.6, "r²SCAN-D4": 2.6, "B2GP-PLYP-D3(BJ)": 2.82, "CCSD(T)": 2.83}, {"member": "e⁻ + Co(OH)2 → Co(OH)⁻ + OH (X = OH, hydroxo)", "ωB97M-V": 3.17, "PBE0-D3(BJ)": 3.07, "r²SCAN-D4": 3.1, "B2GP-PLYP-D3(BJ)": 3.24, "CCSD(T)": 3.24}], "agreement": {"margin": 0.05, "all methods": {"on_each_member's_sign": {"agree": 4, "disagree": 0}, "on_each_pair's_order": {"agree": 4, "disagree": 1, "too_close_to_tell": 1}}, "PBE0-D3(BJ) against ωB97M-V": {"on_each_member's_sign": {"agree": 4, "disagree": 0}, "on_each_pair's_order": {"agree": 6, "disagree": 0}, "mean_difference": -0.113, "mean_absolute_difference_as_percent_of_the_mean_size": 3.7, "mean_absolute_difference_in_changes_between_members_as_percent_of_their_mean_size": 10.1}, "r²SCAN-D4 against ωB97M-V": {"on_each_member's_sign": {"agree": 4, "disagree": 0}, "on_each_pair's_order": {"agree": 6, "disagree": 0}, "mean_difference": -0.115, "mean_absolute_difference_as_percent_of_the_mean_size": 3.8, "mean_absolute_difference_in_changes_between_members_as_percent_of_their_mean_size": 26.7}, "B2GP-PLYP-D3(BJ) against ωB97M-V": {"on_each_member's_sign": {"agree": 4, "disagree": 0}, "on_each_pair's_order": {"agree": 4, "disagree": 1, "too_close_to_tell": 1}, "mean_difference": -0.045, "mean_absolute_difference_as_percent_of_the_mean_size": 5.4, "mean_absolute_difference_in_changes_between_members_as_percent_of_their_mean_size": 56.0}, "CCSD(T) against ωB97M-V": {"on_each_member's_sign": {"agree": 3, "disagree": 0}, "on_each_pair's_order": {"agree": 2, "disagree": 0, "too_close_to_tell": 1}, "mean_difference": 0.0867, "mean_absolute_difference_as_percent_of_the_mean_size": 3.0, "mean_absolute_difference_in_changes_between_members_as_percent_of_their_mean_size": 22.4}}}]}